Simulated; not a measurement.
{"formula": "Rb2UAs2Se6", "space_group": "C2/m", "property": "magnetic ground state among collinear orders", "method": {"name": "r²SCAN+rVV10", "program": "dft", "known_error": "On compounds of Ce, Yb and the actinides in our tests, it told rightly whether a magnet has a net moment or is an antiferromagnet in 29 of 41, and gave moments to 30 of 43 that have no magnetic order. Its competing phases and elements may have used any of our builds. Put on one zero, their energies agreed within 0.13 meV per atom in nine of ten, but about one magnetic run in fifty ended in another state."}, "notes": ["The values leave out spin–orbit coupling.", "With spin–orbit coupling a gap in r²SCAN+rVV10 is usually too narrow, so it needn't be nearer the real one than the gap without."], "caution": "Some of these results are doubtful; see the notes after them.", "structure": {"cell": {"a": 14.832, "b": 7.298, "c": 7.179, "beta": 112.02}, "sites": [["Rb", "4i", 0.2601, 0, 0.7738], ["U", "2a", 0, 0, 0], ["As", "4i", 0.4685, 0, 0.636], ["Se", "4i", 0.1735, 0, 0.2599], ["Se", "8j", 0.0757, 0.2615, 0.8172]], "relaxed_in": "r²SCAN+rVV10", "starting_structure": "a calculated one from the Alexandria database"}, "values": {"magnetic_order": "none", "kind_of_order_is_decided_in_this_method": true, "net_moment_μB_per_formula_unit": 0.0}, "ground_state": {"method": "r²SCAN+rVV10", "program": "dft", "energy_above_hull_meV_per_atom": 123}, "notes_on_the_results": {"notes": ["No moments survive from a start with parallel spins.", "At its size, the gap in r²SCAN+rVV10 is typically 20 to 40% too narrow, by our tests, and can be under half the real one."]}}